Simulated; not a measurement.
{"formula": "La5Ag", "space_group": "Cm", "property": "electric field gradients and quadrupole couplings", "method": {"name": "r²SCAN", "program": "dft", "known_error": "These runs use the DFT code's usual PAW data, as the ground state did."}, "notes": ["The gradients are for atoms at rest. Vzz is the tensor's principal value of largest size. A coupling is the size of eQVzz/h, for the isotope's tabulated quadrupole moment Q (Stone, IAEA, INDC(NDS)-0833, 2021). A site's number counts its element's sites in the structure's order.", "The gradients are those of the magnetic state, whose order, uneven filling of the orbitals or slight distortion can give a site a gradient or an asymmetry that the structure's symmetry forbids. Where it makes a site's atoms differ, the largest is given. An NQR line leaves out the hyperfine field of that order, which would split it.", "The remaining notes are on the crystal's structure and ground state.", "The crystal's structure is within 0.1 Å of space group C2/m.", "r²SCAN can give a metal moments that are too large, or that the real one lacks, and can choose the wrong order."], "caution": "Some of these results are doubtful; see the notes after them.", "structure": {"cell": {"a": 12.935, "b": 3.853, "c": 9.069, "beta": 111.83}, "sites": [["La", "2a", 0, 0, 0], ["La", "2a", 0.0297, 0, 0.4416], ["La", "2a", 0.3092, 0, 0.1655], ["La", "2a", 0.3408, 0, 0.6102], ["La", "2a", 0.6695, 0, 0.8032], ["Ag", "2a", 0.6712, 0, 0.3064]], "relaxed_in": "r²SCAN", "starting_structure": "a calculated one from the Alexandria database"}, "values": {"sites": {"La1": {"Vzz_1e21_V_per_m2": -4.26, "asymmetry": 0.79, "Vzz_axis": "at 35° to its shortest bond (to Ag)", "isotope": "139La", "quadrupole_coupling_size_MHz": 21.2, "highest_NQR_line_MHz": 4.24}, "La2": {"Vzz_1e21_V_per_m2": 11.4, "asymmetry": 0.3, "Vzz_axis": "at 87° to its shortest bond (to Ag)", "isotope": "139La", "quadrupole_coupling_size_MHz": 57.0, "highest_NQR_line_MHz": 12.1}, "La3": {"Vzz_1e21_V_per_m2": 11.5, "asymmetry": 0.3, "Vzz_axis": "at 87° to its shortest bond (to Ag)", "isotope": "139La", "quadrupole_coupling_size_MHz": 57.2, "highest_NQR_line_MHz": 12.2}, "La4": {"Vzz_1e21_V_per_m2": -4.48, "asymmetry": 0.82, "Vzz_axis": "at 35° to its shortest bond (to Ag)", "isotope": "139La", "quadrupole_coupling_size_MHz": 22.3, "highest_NQR_line_MHz": 4.44}, "La5": {"Vzz_1e21_V_per_m2": 4.83, "asymmetry": 0.17, "Vzz_axis": "at 32° to its shortest bond (to La)", "isotope": "139La", "quadrupole_coupling_size_MHz": 24.1, "highest_NQR_line_MHz": 5.14}, "Ag": {"Vzz_1e21_V_per_m2": -5.23, "asymmetry": 0.1}}}, "ground_state": {"method": "r²SCAN", "program": "dft", "energy_above_hull_meV_per_atom": null, "magnetic_order": "ferrimagnetic"}, "notes_on_the_results": {"notes": ["At Ag, a coarser mesh of k-points may change the gradient by up to a quarter, or by 0.04 × 10²¹ V/m² where it is small.", "Where the asymmetry is near 1, Vzz's sign and axis say little.", "The remaining notes are on the crystal's structure and ground state.", "We don't give the energy above the hull, which is in doubt."]}, "run_times": {"this_property": ["r²SCAN single point with electric field gradients (6 atoms, 2,112 k-points, spin-polarised): 6.1 min on 16 vCPUs (Intel Xeon).", "r²SCAN single point with electric field gradients on a coarser k-mesh as a check (6 atoms, 972 k-points, spin-polarised): 4.6 min on 16 vCPUs (Intel Xeon).", "Together these used 2.9 vCPU-hours."]}}